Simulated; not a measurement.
{"formula": "Pd4Zn", "space_group": "R-3m", "property": "electric field gradients and quadrupole couplings", "method": {"name": "r²SCAN", "program": "our DFT code", "known_error": "In our tests on 74 crystals, none a known magnet or with a U, 83 quadrupole couplings lay typically 10% from the measured ones, but small ones can be far off, and in four salts with nearly degenerate d orbitals Fe's Mössbauer splittings were mostly 1.6 to 3 times too large."}, "notes": ["The gradients are for atoms at rest. Vzz is the tensor's principal value of largest size. A coupling is the size of eQVzz/h, for the isotope's tabulated quadrupole moment Q (Stone, IAEA, INDC(NDS)-0833, 2021). A site's number counts its element's sites in the structure's order.", "The gradients are those of the magnetic state, whose order, uneven filling of the orbitals or slight distortion can give a site a gradient or an asymmetry that the structure's symmetry forbids. Where it makes a site's atoms differ, the largest is given. An NQR line leaves out the hyperfine field of that order, which would split it."], "caution": "Some of these results are doubtful; see the notes after them.", "structure": {"cell": {"a": 2.788, "c": 32.629}, "sites": [["Pd", "6c", 0, 0, 0.2014], ["Pd", "6c", 0, 0, 0.3951], ["Zn", "3a", 0, 0, 0]], "relaxed_in": "r²SCAN", "starting_structure": "a calculated one from the Materials Project"}, "values": {"sites": {"Pd1": {"Vzz_1e21_V_per_m2": -1.86, "asymmetry": 0.0, "isotope": "105Pd", "quadrupole_coupling_size_MHz": 29.7, "highest_NQR_line_MHz": 8.92}, "Pd2": {"Vzz_1e21_V_per_m2": 4.44, "asymmetry": 0.0, "isotope": "105Pd", "quadrupole_coupling_size_MHz": 70.9, "highest_NQR_line_MHz": 21.3}, "Zn": {"Vzz_1e21_V_per_m2": -6.05, "asymmetry": 0.0, "Vzz_axis": "along c", "isotope": "67Zn", "quadrupole_coupling_size_MHz": 17.9, "highest_NQR_line_MHz": 5.36}}}, "ground_state": {"method": "r²SCAN", "program": "our DFT code", "energy_above_hull_meV_per_atom": 77, "magnetic_order": "antiferromagnetic", "kind_of_order_is_decided_in_this_method": false}, "notes_on_the_results": {"notes": ["The gradient at Pd1 and Pd2 is what is left of large parts that cancel. In our repeats of gradients over 0.3 × 10²¹ V/m² that passed our other checks, our DFT code's and VASP's sizes differed by over a quarter at 3 of 36 sites of Pd and 12 of 55 of Pt.", "At Pd1 and Pd2, a coarser mesh of k-points may change the gradient by up to a quarter, or by 0.04 × 10²¹ V/m² where it is small.", "The remaining notes are on the crystal's structure and ground state.", "The magnetic order is undecided, since the lowest states are too close to rank with confidence. DFT often gives a metal weak moments that the real one lacks, so this one's may not be real."]}, "run_times": {"this_property": ["Our DFT code, r²SCAN single point with electric field gradients, 2 runs (10 atoms, spin-polarised): 54 s (2,700 k-points) and 86 s (1,369 k-points) on 16 vCPUs."]}}